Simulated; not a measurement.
{"material": "amorphous Hf₀.₉Ti₀.₁O₂ on 4H-SiC", "family": "amorphous insulators on GaN and silicon carbide", "design": {"channel": "4H-SiC", "host": "Hf", "guest": "Ti", "share": 0.1, "nitrogen": 0}, "what": "one cell of amorphous Hf₀.₉Ti₀.₁O₂", "formula": "Hf30Ti3O66", "method": "Quenched from the melt with the learned potential PET-MAD, which also gave the vibrations, and relaxed with its cell in r²SCAN (our DFT code). The gap with vibrations is from one snapshot, so its difference from the gap at rest is noisy. A gap is at Γ. It passes over one filled level for every 20 anions, and up to as many empty ones that are spread over fewer than ten atoms. The optical permittivity is from r²SCAN in VASP.", "check_against_measurements": {"summary": "Barriers for holes were compared with 18 photoemission values from three groups, mostly of simple oxides on GaN. A change of insulator within one group's values was 0.63 eV off, against 1.03 eV for predicting no change, but among the metal oxides alone it was hardly better than predicting no change. Barriers for electrons failed the same check (1.6 eV off, no better than no change), and oxynitrides, the interface's own dipole and the other properties are unchecked.", "properties": {"barrier for holes": {"bar": "missed, with an error in a change of 0.63 eV, where 0.5 was allowed and predicting no change gives 1.03", "least_change_taken_as_resolved": "0.65 eV"}}, "failed": {"barrier for electrons": "an error in a change of 1.63 eV, against a bar of 0.50 and 1.60 for predicting no change"}}, "known_limit": "Against 12 measured cases on GaN and SiC, ten of this method's conduction edges were within about 0.8 eV, as often high as low. MgO's was about 3 eV too low, and that of an oxide of Al and Ti 1.5 eV too high. So a change in the barrier for electrons between insulators was no better than predicting none.", "caveats": ["By our own rule, a cell is partly crystallised if its cations' strongest Bragg peak is over half a perfect crystal's. Glassy ones have 0.15 to 0.4 of it, and some lie between.", "The hybrid's gaps of these glasses can miss those of real films by about 2 eV either way. Silica's is 9.9 eV against a measured 8.9 (Afanas'ev and Stesmans, 2000), and MgO's barriers on GaN are 2.3 eV for holes and 0.1 for electrons, against a measured 1.2 and 2.8 (Supardan and colleagues, 2019)."], "quench_ps": 14.4, "partly_crystallised": false, "density_g_cm3": 8.663, "optical_permittivity_zz": 4.25, "gap_ev": {"r2scan": 4.111, "hse06": 5.365, "dielectric_dependent_pbe0": 5.992, "dielectric_dependent_pbe0_with_vibrations": 5.761}, "cations": {"Hf": {"anions_around": 6.3, "median_bond_angstrom": 2.101}, "Ti": {"anions_around": 5.333, "median_bond_angstrom": 1.962}}, "largest_force_left_ev_angstrom": 0.027, "structure_from_learned_potential": {"lattice_angstrom": [[10.827, 0.0, 0.0], [0.0, 10.827, 0.0], [0.0, 0.0, 10.827]], "sites_fractional": [["O", 0.5086, 0.2879, 0.8574], ["Hf", 0.0286, 0.556, 0.609], ["O", 0.5388, 0.3546, 0.2893], ["O", 0.1841, 0.5359, 0.102], ["Hf", 0.6933, 0.0367, 0.8933], ["Ti", 0.0475, 0.0462, 0.6633], ["O", 0.7729, 0.9421, 0.5281], ["Hf", 0.8435, 0.3929, 0.0986], ["O", 0.2716, 0.0306, 0.0201], ["O", 0.1961, 0.5589, 0.523], ["Hf", 0.1985, 0.1008, 0.4194], ["O", 0.8553, 0.117, 0.9213], ["O", 0.6527, 0.1144, 0.3666], ["O", 0.1861, 0.9261, 0.7411], ["O", 0.0745, 0.4009, 0.7016], ["Hf", 0.4108, 0.1354, 0.9482], ["Hf", 0.7529, 0.4317, 0.4958], ["Hf", 0.8335, 0.0881, 0.4376], ["O", 0.9522, 0.9123, 0.7404], ["Hf", 0.8785, 0.0853, 0.1357], ["O", 0.9105, 0.1414, 0.6297], ["O", 0.9222, 0.6587, 0.7541], ["O", 0.9672, 0.2526, 0.0666], ["Hf", 0.5708, 0.1815, 0.1979], ["O", 0.3517, 0.1329, 0.7659], ["O", 0.9477, 0.1704, 0.295], ["O", 0.9523, 0.7416, 0.5181], ["O", 0.4268, 0.2549, 0.0986], ["O", 0.2563, 0.2825, 0.9284], ["O", 0.1267, 0.2779, 0.4212], ["O", 0.7471, 0.7155, 0.9225], ["O", 0.1762, 0.1455, 0.6066], ["Hf", 0.0747, 0.7914, 0.8136], ["O", 0.1909, 0.2385, 0.1712], ["O", 0.4392, 0.5009, 0.0886], ["O", 0.6704, 0.469, 0.0319], ["O", 0.8687, 0.9577, 0.2941], ["O", 0.8351, 0.2759, 0.4535], ["O", 0.4947, 0.9745, 0.8417], ["Ti", 0.0453, 0.5941, 0.1665], ["Hf", 0.3253, 0.6114, 0.6587], ["Hf", 0.2931, 0.3875, 0.1492], ["Hf", 0.0029, 0.8426, 0.3633], ["O", 0.6592, 0.7158, 0.6291], ["O", 0.9684, 0.7712, 0.1838], ["O", 0.0001, 0.4395, 0.2257], ["Hf", 0.4269, 0.3602, 0.445], ["O", 0.4124, 0.7701, 0.7319], ["Hf", 0.2185, 0.2881, 0.7368], ["Hf", 0.8176, 0.8144, 0.6401], ["O", 0.6622, 0.5676, 0.4103], ["O", 0.7935, 0.4571, 0.674], ["O", 0.3487, 0.4888, 0.7968], ["O", 0.5123, 0.7903, 0.0121], ["O", 0.4482, 0.5289, 0.5346], ["O", 0.4693, 0.6413, 0.2963], ["O", 0.4838, 0.004, 0.2248], ["Hf", 0.4957, 0.0191, 0.42], ["Hf", 0.2852, 0.6379, 0.3618], ["O", 0.3641, 0.3082, 0.6145], ["O", 0.0672, 0.1723, 0.8145], ["O", 0.9043, 0.5816, 0.0551], ["Hf", 0.365, 0.9582, 0.6911], ["O", 0.5909, 0.5777, 0.8209], ["O", 0.7429, 0.2214, 0.1399], ["O", 0.0332, 0.996, 0.4918], ["O", 0.121, 0.7822, 0.9869], ["Hf", 0.1227, 0.1747, 0.0146], ["Ti", 0.9853, 0.3302, 0.3633], ["O", 0.5771, 0.0988, 0.0228], ["O", 0.357, 0.7356, 0.5004], ["O", 0.595, 0.3218, 0.5412], ["O", 0.1111, 0.6777, 0.3159], ["O", 0.9402, 0.4773, 0.4667], ["Hf", 0.7838, 0.5499, 0.8408], ["O", 0.522, 0.052, 0.6043], ["Hf", 0.5707, 0.7757, 0.8411], ["O", 0.5567, 0.8483, 0.3861], ["Hf", 0.6046, 0.5196, 0.2136], ["O", 0.0398, 0.0152, 0.0732], ["O", 0.3788, 0.1788, 0.3843], ["O", 0.3067, 0.45, 0.3231], ["O", 0.3224, 0.9793, 0.5029], ["O", 0.767, 0.4414, 0.2581], ["Hf", 0.4966, 0.8128, 0.1943], ["Hf", 0.5291, 0.2195, 0.6819], ["Hf", 0.807, 0.7608, 0.0893], ["Hf", 0.8814, 0.2411, 0.7888], ["O", 0.158, 0.661, 0.7243], ["Hf", 0.5479, 0.6895, 0.4825], ["O", 0.7712, 0.9409, 0.0546], ["O", 0.1474, 0.9539, 0.2958], ["O", 0.6681, 0.7062, 0.1886], ["O", 0.6998, 0.1792, 0.76], ["O", 0.7073, 0.8925, 0.7829], ["Hf", 0.1855, 0.8962, 0.1158], ["O", 0.8569, 0.3904, 0.8986], ["Hf", 0.4902, 0.459, 0.9182], ["O", 0.3126, 0.7886, 0.2068]]}, "structure_after_r2scan": {"lattice_angstrom": [[10.93, 0.012, -0.262], [0.012, 10.694, -0.012], [-0.262, -0.012, 10.754]], "sites_fractional": [["O", 0.5072, 0.2815, 0.86], ["Hf", 0.0382, 0.5637, 0.5975], ["O", 0.552, 0.3542, 0.3031], ["O", 0.1746, 0.5338, 0.0974], ["Hf", 0.6963, 0.0402, 0.8944], ["Ti", 0.0489, 0.0563, 0.6689], ["O", 0.767, 0.9358, 0.5267], ["Hf", 0.8378, 0.3942, 0.0979], ["O", 0.2709, 0.0317, 0.0195], ["O", 0.2028, 0.5578, 0.5178], ["Hf", 0.1775, 0.113, 0.4131], ["O", 0.8525, 0.1302, 0.9228], ["O", 0.6431, 0.1082, 0.376], ["O", 0.1829, 0.9315, 0.7426], ["O", 0.0795, 0.4117, 0.7013], ["Hf", 0.4139, 0.131, 0.9533], ["Hf", 0.7448, 0.4139, 0.4767], ["Hf", 0.8346, 0.0803, 0.4397], ["O", 0.9526, 0.9155, 0.7461], ["Hf", 0.8884, 0.0842, 0.1382], ["O", 0.9041, 0.1456, 0.6255], ["O", 0.9266, 0.6544, 0.7465], ["O", 0.9691, 0.2581, 0.0722], ["Hf", 0.5805, 0.181, 0.2041], ["O", 0.3445, 0.1335, 0.7688], ["O", 0.9884, 0.1577, 0.3122], ["O", 0.9559, 0.7419, 0.518], ["O", 0.4338, 0.2566, 0.1025], ["O", 0.2562, 0.2895, 0.9371], ["O", 0.1399, 0.3027, 0.4273], ["O", 0.7468, 0.705, 0.9157], ["O", 0.166, 0.1557, 0.6049], ["Hf", 0.079, 0.792, 0.8122], ["O", 0.195, 0.2362, 0.1728], ["O", 0.4323, 0.5076, 0.0876], ["O", 0.6542, 0.4487, 0.0448], ["O", 0.8665, 0.9595, 0.2935], ["O", 0.8312, 0.2666, 0.4214], ["O", 0.4972, 0.9789, 0.8435], ["Ti", 0.0443, 0.595, 0.169], ["Hf", 0.3299, 0.6088, 0.6574], ["Hf", 0.291, 0.3868, 0.1381], ["Hf", 0.0063, 0.8419, 0.3632], ["O", 0.6804, 0.6891, 0.6427], ["O", 0.9662, 0.7742, 0.1824], ["O", 0.0017, 0.4402, 0.2314], ["Hf", 0.4215, 0.3552, 0.4437], ["O", 0.417, 0.7714, 0.7285], ["Hf", 0.2242, 0.3026, 0.7405], ["Hf", 0.8221, 0.8162, 0.6453], ["O", 0.6665, 0.5709, 0.4134], ["O", 0.7904, 0.4202, 0.6639], ["O", 0.3405, 0.4759, 0.7918], ["O", 0.5169, 0.7937, 0.0137], ["O", 0.4523, 0.5295, 0.5349], ["O", 0.4741, 0.642, 0.3002], ["O", 0.4813, 0.0039, 0.2212], ["Hf", 0.4802, 0.0195, 0.4189], ["Hf", 0.2919, 0.6399, 0.3571], ["O", 0.3627, 0.3082, 0.6127], ["O", 0.0619, 0.183, 0.8136], ["O", 0.8988, 0.5806, 0.0671], ["Hf", 0.3578, 0.9601, 0.6871], ["O", 0.5785, 0.5727, 0.8212], ["O", 0.7561, 0.2158, 0.1606], ["O", 0.0293, 0.9926, 0.4968], ["O", 0.1243, 0.7819, 0.9875], ["Hf", 0.1195, 0.178, 0.0109], ["Ti", 0.992, 0.333, 0.3656], ["O", 0.5866, 0.1013, 0.0272], ["O", 0.3625, 0.7373, 0.4989], ["O", 0.5897, 0.3153, 0.5434], ["O", 0.1146, 0.68, 0.3177], ["O", 0.9335, 0.4693, 0.4723], ["Hf", 0.7725, 0.5534, 0.7992], ["O", 0.5133, 0.0466, 0.6053], ["Hf", 0.5718, 0.7776, 0.8451], ["O", 0.5518, 0.8486, 0.3936], ["Hf", 0.6028, 0.5198, 0.2174], ["O", 0.0428, 0.0172, 0.0687], ["O", 0.368, 0.1797, 0.3802], ["O", 0.314, 0.4523, 0.3138], ["O", 0.3087, 0.9852, 0.5024], ["O", 0.7703, 0.4491, 0.2594], ["Hf", 0.4995, 0.8126, 0.1981], ["Hf", 0.5239, 0.2157, 0.683], ["Hf", 0.8037, 0.7546, 0.0869], ["Hf", 0.8698, 0.2532, 0.7809], ["O", 0.1669, 0.6703, 0.7171], ["Hf", 0.5534, 0.6866, 0.4896], ["O", 0.7824, 0.9396, 0.0484], ["O", 0.1458, 0.9501, 0.296], ["O", 0.6692, 0.707, 0.1904], ["O", 0.6964, 0.1793, 0.7558], ["O", 0.7051, 0.8931, 0.7807], ["Hf", 0.1881, 0.8996, 0.1172], ["O", 0.8388, 0.4052, 0.8958], ["Hf", 0.4918, 0.4525, 0.9257], ["O", 0.3162, 0.7875, 0.2073]]}, "run_times": ["r²SCAN and HSE06 on the channel's crystal in our DFT code (8 atoms): 8 s on 16 vCPUs (Intel Xeon).", "melt, quench and vibrations of the glass with PET-MAD, 6 runs (99 atoms): 1,401 to 1,451 s each on 4 vCPUs (AMD EPYC).", "r²SCAN relaxation of the glass in our DFT code, 6 runs (99 atoms): 182 to 562 s each on 16 vCPUs (AMD EPYC).", "levels of the glass in our DFT code, once with HSE06 and twice with dielectric-dependent PBE0, 6 runs (99 atoms): 435 to 839 s each on 16 vCPUs (AMD EPYC, Intel Xeon).", "melt and quench of the insulator on the channel with PET-MAD, 10 runs (273 atoms): 812 to 2,491 s each on 16 vCPUs (AMD EPYC, Intel Xeon).", "r²SCAN relaxation of the stack in our DFT code, 10 runs (369 atoms): 227 to 455 s each on 16 vCPUs (AMD EPYC, Intel Xeon)."]}